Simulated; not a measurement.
{"formula": "CuAu8In2", "space_group": "C2/m", "property": "Bader charges", "method": {"name": "r²SCAN, with Bader's analysis of the density", "program": "our DFT code", "known_error": "In our tests on over 100 crystals, our DFT code's and VASP's mean charges of an element differed by 0.01 e in the median, and by about 0.3 e at most, in perchlorates, where our DFT code's match a calculation with all the electrons."}, "notes": ["Sites are numbered by element in the order of the structure's list, and are given only where an element's atoms differ by 0.05 e or more.", "A Bader charge is not an oxidation state: in a salt it's usually smaller, and in an alloy it also counts how the atoms share the space.", "Our own script averages the atoms' charges, and gives any maximum of the density on a bond between two like atoms of a non-metal or metalloid to those atoms.", "Electrons between the atoms, as in an electride, count as an atom's unless the density has a maximum there.", "The values leave out spin–orbit coupling."], "values": {"mean_charges_e": {"Cu": 0.36, "Au": -0.28, "In": 0.94}, "charges_of_unlike_sites_e": {"Au1": -0.25, "Au2": -0.33, "Au3": -0.26, "Au4": -0.27}, "mean_basin_volumes_Å3": {"Cu": 11.5, "Au": 19.2, "In": 15.2}}, "structure": {"cell": {"a": 15.381, "b": 4.339, "c": 5.921, "beta": 97.8}, "sites": [["Cu", "2a", 0, 0, 0], ["Au", "4i", 0.0815, 0, 0.4217], ["Au", "4i", 0.1628, 0, 0.8766], ["Au", "4i", 0.2631, 0, 0.3445], ["Au", "4i", 0.4604, 0, 0.2559], ["In", "4i", 0.3546, 0, 0.8182]], "relaxed_in": "r²SCAN", "starting_structure": "a calculated one from the Alexandria database"}, "ground_state": {"method": "r²SCAN", "program": "our DFT code", "energy_above_hull_meV_per_atom": 21, "magnetic_order": "none"}, "run_times": {"this_property": ["Our DFT code, r²SCAN single point with Bader charges (11 atoms, 540 k-points): 16 s on 16 vCPUs (AMD EPYC)."]}}